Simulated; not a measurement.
{"formula": "CaWF5", "space_group": "P2_1/c", "property": "Bader charges", "method": {"name": "r²SCAN+U (U = 3 eV on W), with Bader's analysis of the density", "program": "our DFT code", "known_error": "In our tests on over 100 crystals, our DFT code's and VASP's mean charges of an element differed by 0.01 e in the median, and by about 0.3 e at most, in perchlorates, where our DFT code's match a calculation with all the electrons."}, "notes": ["A Bader charge is not an oxidation state: in a salt it's usually smaller, and in an alloy it also counts how the atoms share the space.", "Our own script averages the atoms' charges, and gives any maximum of the density on a bond between two like atoms of a non-metal or metalloid to those atoms.", "The values leave out spin–orbit coupling.", "The remaining notes are on the crystal's structure and ground state.", "The gap in r²SCAN+U may be too narrow, but a U on Mo or W can also open a gap in a crystal that is really a metal.", "The magnetic orders were compared without spin–orbit coupling, which is strong on W, and can change which is lowest.", "r²SCAN+U can choose the wrong magnetic order, or give one to a crystal that really has none."], "caution": "The crystal's structure or ground state is in some doubt; see the notes after the results.", "structure": {"cell": {"a": 5.498, "b": 10.861, "c": 7.68, "beta": 109.31}, "sites": [["Ca", "4e", 0.0307, 0.0161, 0.2543], ["W", "4e", 0.3903, 0.246, 0.6014], ["F", "4e", 0.0935, 0.1151, 0.5524], ["F", "4e", 0.1433, 0.1048, 0.0017], ["F", "4e", 0.3061, 0.6374, 0.3529], ["F", "4e", 0.3696, 0.1734, 0.3446], ["F", "4e", 0.3743, 0.6, 0.8001]], "relaxed_in": "r²SCAN+U (U = 3 eV on W)", "starting_structure": "a calculated one from the Materials Project"}, "values": {"mean_charges_e": {"Ca": 1.71, "W": 2.23, "F": -0.79}, "mean_basin_volumes_Å3": {"Ca": 11.9, "W": 14.9, "F": 16.1}}, "ground_state": {"method": "r²SCAN+U", "program": "our DFT code", "energy_above_hull_meV_per_atom": 56, "magnetic_order": "ferromagnetic", "kind_of_order_is_decided_in_this_method": false}, "notes_on_the_results": {"notes": ["The remaining notes are on the crystal's structure and ground state.", "Another structure of this formula, one from the Materials Project in space group C2/c, lies 7 meV per atom below the crystal.", "The lowest calculated mixture of competing phases rests on the fitted energy of W, with which that metal's compounds are usually off by 0.1 eV for each of its atoms, and seldom by over 0.3. Alloys and other metal-rich compounds of W are left out in r²SCAN+U, and one of them might lower the mixture.", "The magnetic order is undecided, since the lowest states are too close to rank with confidence.", "The gap depends on the order: in r²SCAN+U and on the same k-points, another state, with opposed spins and no net moment, has a gap that is 0.15 eV wider."]}, "run_times": {"this_property": ["Our DFT code, r²SCAN+U single point with Bader charges (28 atoms, 96 k-points, spin-polarised): 66 s on 16 vCPUs (Intel Xeon)."]}}